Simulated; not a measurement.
{"formula": "BaAg2SeS", "space_group": "I4cm", "property": "band gap under pressure", "method": {"name": "r²SCAN+rVV10, from cells of slightly less and more volume with the shape and atoms relaxed, at 0 K", "program": "dft", "known_error": "In our tests of r²SCAN on nine mostly stiff crystals without moments, the gap's dE/d ln V was on average 1.0 eV from the measured one and its dE/dP 7 meV per GPa, though a soft crystal's error per GPa can be many times that."}, "notes": ["The remaining notes are on the crystal's structure and ground state.", "r²SCAN+rVV10 puts Cu's and Ag's filled d levels too high, so such a compound's gap is typically 0.6 to 1.1 eV too narrow, and can close."], "caution": "Some of these results are doubtful; see the notes after them.", "values": {"gap_slope_with_pressure_meV_per_GPa": -39.2, "gap_slope_with_log_volume_eV": 1.66, "least_direct_gap_slope_with_log_volume_eV": 1.17, "hydrostatic_bulk_modulus_GPa": 42.3}, "structure": {"cell": {"a": 6.479, "c": 12.807}, "sites": [["Ag", "8c", 0.1612, 0.6612, 0], ["Ba", "4a", 0, 0, 0.2119], ["Se", "4b", 0.5, 0, 0.1787], ["S", "4a", 0, 0, 0.449]], "relaxed_in": "r²SCAN+rVV10", "starting_structure": "a calculated one from the Alexandria database"}, "ground_state": {"method": "r²SCAN+rVV10", "program": "dft", "energy_above_hull_meV_per_atom": 79, "band_gap_eV": 1.04, "magnetic_order": "none"}, "notes_on_the_results": {"notes": ["With 2% less and more volume (steps of 0.02 in ln V), and the shape and atoms relaxed, the pressure changes by +0.88 and −0.81 GPa, which is a bulk modulus of 42.3 GPa. Each 1% of volume changes a by 0.17% and c by 0.66%.", "The r²SCAN+rVV10 gap changes by −35 meV when squeezed and by +32 meV when stretched, so dE/d ln V is 1.66 eV and dE/dP is −39.2 meV per GPa.", "The least direct gap changes by −24 meV when squeezed and by +23 meV when stretched, so its dE/d ln V is 1.17 eV and its dE/dP is −27.6 meV per GPa.", "A small strain leads to a lower energy, so the structure may be unstable, and these results are for it with its symmetry kept."]}, "run_times": {"this_property": ["r²SCAN+rVV10 relaxation in a fixed cell, 5 runs (10 atoms, 147 k-points): from 10 s (2 steps) to 21 s (4 steps) on 16 vCPUs (Intel Xeon), summing to 74 s.", "r²SCAN+rVV10 single point with band energies, 3 runs (10 atoms, 32 k-points): from 24 s (bands at 33 k-points) to 24 s (bands at 32 k-points) on 4 vCPUs (Intel Xeon), summing to 72 s.", "Together these used 25 vCPU-minutes."]}}